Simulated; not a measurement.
{"formula": "Mg8Ni2Pt", "space_group": "C2/m", "property": "relaxed structure and formation energy", "method": {"name": "r²SCAN", "program": "dft", "known_error": "On alloys and other crystals with few anions or none in our tests, it missed measured formation enthalpies by 0.05 eV per atom and volumes by 1.5% on average. Its competing phases and elements may have used any of our builds. Put on one zero, their energies agreed within 0.13 meV per atom in nine of ten, but about one magnetic run in fifty ended in another state."}, "notes": ["The values with spin–orbit coupling rest on a further run, with no atom moved. All the others leave it out.", "The hull is built from a list of measured and predicted phases of these elements, in the same method. Most of those were relaxed by a learned potential and then loosely by DFT, which in a few left the potential's cell as it was.", "In our tests the cohesive energies of 22 transition metals missed by 0.4 eV per atom on average, and a compound carries its elements' errors in proportion.", "The states at the Fermi level are averaged over about 0.1 eV.", "A label such as Mg1 counts that element's sites, in the structure's order.", "The formation energy is relative to hcp Mg, ferromagnetic fcc Ni and fcc Pt.", "Our list of phases has no other structure of this formula, so none was compared."], "structure": {"cell": {"a": 14.859, "b": 4.416, "c": 6.363, "beta": 110.92}, "sites": [["Mg", "4i", 0.1064, 0, 0.4492], ["Mg", "4i", 0.1696, 0, 0.9382], ["Mg", "4i", 0.3146, 0, 0.7319], ["Mg", "4i", 0.4726, 0, 0.2307], ["Ni", "4i", 0.3131, 0, 0.3217], ["Pt", "2a", 0, 0, 0]], "relaxed_in": "r²SCAN", "before_relaxation": {"source": "a calculated one from the Alexandria database", "space_group": "C2/m", "cell": {"a": 14.823, "b": 4.42, "c": 6.541, "beta": 112.4}, "sites": [["Mg", "4i", 0.1091, 0, 0.4482], ["Mg", "4i", 0.1704, 0, 0.9322], ["Mg", "4i", 0.3195, 0, 0.7419], ["Mg", "4i", 0.4722, 0, 0.236], ["Ni", "4i", 0.3116, 0, 0.3284], ["Pt", "2a", 0, 0, 0]]}}, "values": {"formation_energy_eV_per_atom": -0.222, "energy_above_hull_meV_per_atom": 71, "cohesive_energy_eV_per_atom": 2.83, "band_gap_eV": 0.0, "states_at_fermi_level_per_eV_per_atom": 0.38, "unenhanced_sommerfeld_coefficient_mJ_per_K2_per_mol_of_atoms": 0.91, "density_g_per_cm3": 4.32, "volume_Å3_per_atom": 17.73, "magnetic_order": "none", "formation_energy_with_spin_orbit_eV_per_atom": -0.214, "band_gap_with_spin_orbit_eV": 0.0, "states_at_fermi_level_with_spin_orbit_per_eV_per_atom": 0.38, "dimensions_of_bonding": 3, "is_polar": false, "nearest_neighbours_Å": {"Mg–Ni": 2.6, "Mg–Pt": 2.69}, "neighbours": {"Mg1": "2 Ni at 2.68 Å, 1 Pt at 2.73 Å and 9 Mg (6 at 2.91 to 2.97 and 3 at 3.45 to 3.48 Å) [1 more Ni at 3.45 Å]", "Mg2": "3 Ni (1 at 2.60 and 2 at 2.82 Å), 1 Pt at 2.69 Å and 8 Mg at 2.90 to 3.14 Å [distorted cuboctahedron]", "Mg3": "3 Ni (1 at 2.60 and 2 at 2.85 Å) and 8 Mg at 2.90 to 3.20 Å", "Mg4": "1 Ni at 2.63 Å, 2 Pt at 2.76 Å and 8 Mg at 2.96 to 3.31 Å", "Ni": "9 Mg at 2.60 to 2.85 Å", "Pt": "8 Mg (2 at 2.69, 2 at 2.73 and 4 at 2.76 Å) [cube]"}, "lowest_mixture_of_other_formulas": [{"formula": "Mg2Ni", "space_group": "P6_222", "share_of_atoms": 0.545, "formation_energy_eV_per_atom": -0.123, "structure_is_from": "the Materials Project"}, {"formula": "Mg3Pt", "space_group": "P6_3cm", "share_of_atoms": 0.364, "formation_energy_eV_per_atom": -0.62, "structure_is_from": "the Materials Project"}, {"formula": "Mg", "share_of_atoms": 0.091}], "energy_above_that_mixture_meV_per_atom": 71}, "notes_on_the_results": {"notes": ["DFT reaches this structure both by itself and after a learned potential has taken the relaxation's first steps. No distortion of lower symmetry was looked for, except any that an order of spins or orbitals brings, so the crystal may be unstable against one.", "No lower state came from starting with parallel or opposed spins."]}, "run_times": {"relaxation_and_ground_state": ["The learned potential PET-OMat, first guess at the structure, which DFT may not use (11 atoms): 11 s on 4 vCPUs (AMD EPYC).", "r²SCAN single point, 5 runs (11 atoms): from 11 s (200 k-points, light settings) to 20 s (48 k-points, spin-polarised) on 4 vCPUs (AMD EPYC), summing to 73 s.", "r²SCAN single point, 9 runs: from 8 s (11 atoms, 200 k-points, spin-polarised, light settings) to 36 s (22 atoms, 96 k-points, spin-polarised, light settings) on 16 vCPUs (AMD EPYC), summing to 2.3 min.", "r²SCAN relaxation, 3 runs (11 atoms): from 11 s (72 k-points, 5 steps) to 20 s (192 k-points, 6 steps) on 16 vCPUs (AMD EPYC), summing to 50 s.", "r²SCAN single point with band energies (11 atoms, 243 k-points, bands at 338 k-points): 16 s on 16 vCPUs (AMD EPYC).", "r²SCAN single point with density of states (11 atoms, 135 k-points, 1,080-point k-mesh for the density of states): 17 s on 16 vCPUs (AMD EPYC).", "r²SCAN+SOC single point with density of states (11 atoms, 135 k-points, 1,080-point k-mesh for the density of states): 42 s on 16 vCPUs (AMD EPYC).", "Together these used 76 vCPU-minutes."]}}